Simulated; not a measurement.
{"formula": "CoZr6Cl15", "space_group": "Im-3m", "property": "large polarons", "method": {"name": "r²SCAN, by Fröhlich's model and Feynman's solution of it, from the band masses, the Born charges and the vibrations at Γ", "program": "dft", "known_error": "In our tests on six simple semiconductors and halides, the electrons' coupling lay within 20% of the value that follows from measurements in five (listed by Devreese, arXiv:cond-mat/0004497) and was half of it in CuCl (whose measured phonon we took from memory), and holes, edges of d or f bands and compounds of Pb, Bi or Po weren't tested."}, "notes": ["Masses are in electron masses, at the polar phonons' energy from each band edge, and α is the Fröhlich coupling. The model leaves out short-range forces, which can trap a carrier whatever its α.", "The remaining notes are on the crystal's structure and ground state.", "The gap of a halide in r²SCAN is typically 25 to 35% too narrow, by our tests."], "caution": "Some of these results are doubtful; see the notes after them.", "values": {"electron_frohlich_coupling": 2.74, "electron_polaron_binding_meV": 96, "electron_polaron_mass_m_e": 2.6, "hole_frohlich_coupling": 2.22, "hole_polaron_binding_meV": 77, "hole_polaron_mass_m_e": 1.4, "mean_longitudinal_polar_phonon_meV": 34}, "structure": {"cell": {"a": 10.266}, "sites": [["Co", "2a", 0, 0, 0], ["Zr", "12e", 0.2392, 0, 0], ["Cl", "6b", 0, 0.5, 0.5], ["Cl", "24h", 0, 0.2476, 0.2476]], "relaxed_in": "r²SCAN", "starting_structure": "a calculated one from the Materials Project"}, "ground_state": {"method": "r²SCAN", "program": "dft", "energy_above_hull_meV_per_atom": 0, "magnetic_order": "none"}, "notes_on_the_results": {"notes": ["ε∞ is 4.65 and ε₀ is 9.81, and 1/ε∞ − 1/ε₀, as a mean over directions, is 0.113. The longitudinal polar modes that screen most lie between 28 and 43 meV.", "Electrons, at Γ: the conductivity mass is 1.5, and α uses ⟨√m⟩² = 1.4, over 3 bands. Summed over the polar modes, α is 2.74, and with a mean phonon of 34 meV the length √(ħ/2mω) is 8.9 Å. The polaron is bound by 96.1 meV, and its mass is 2.6. The bands' mixing, which is left out, would make the polaron heavier. By direction and band, the masses run from about 0.89 to 4.5 or more, so one mass stands for them only roughly.", "Holes, at Γ: the conductivity mass is 0.93, and α uses ⟨√m⟩² = 0.94, over 3 bands. Summed over the polar modes, α is 2.22, and with a mean phonon of 34 meV the length √(ħ/2mω) is 11.0 Å. The polaron is bound by 77.3 meV, and its mass is 1.4. The bands' mixing, which is left out, would make the polaron heavier. Another valley at H, 0.08 eV further from the gap, is left out.", "With so narrow a calculated gap, ε∞ and a light band's mass can be far off, and the polarons' values with them."]}, "run_times": {"this_property": ["r²SCAN DFPT Γ-point phonons, permittivity and Born charges with their ground state (22 atoms, 4×4×4 k-mesh, further k-points of its own for the field's response): 95 s on 16 vCPUs (AMD EPYC).", "r²SCAN single point with band energies (22 atoms, 3×3×3 k-mesh, bands at 49 k-points): 15 s on 16 vCPUs (AMD EPYC).", "r²SCAN single point with band energies, 3 runs (22 atoms, 3×3×3 k-mesh): from 11 s (bands at 2 k-points) to 20 s (bands at 14 k-points) on 4 vCPUs (AMD EPYC), summing to 50 s.", "Together these used 33 vCPU-minutes."]}}